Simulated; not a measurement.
{"formula": "La2Pd2Cu", "space_group": "C2/m", "property": "plasma frequency and Fermi velocity", "method": {"name": "r²SCAN", "program": "The DFT code and BoltzTraP2 26.3.1", "known_error": "In our tests on 28 metals, its plasma frequencies missed the measured ones by 13% in the median and were mostly too high, most of all in the magnets Fe and FeSn, at 1.7 and 2.6 times the measured."}, "notes": ["BoltzTraP2 interpolated the bands from 2017 irreducible k-points. The sums over the Fermi surface are at 300 K, without spin–orbit coupling. The plasma frequency is Drude's, unscreened. All electrons are taken to have one mean free path λ, which isn't calculated. Correlations that make electrons heavier are left out."], "values": {"plasma_frequency_eV": 2.91, "rms_fermi_velocity_1e5_m_per_s": 3.55, "resistivity_times_mean_free_path_1e-16_ohm_m2": 22.1, "lowest_plasma_frequency_eV": 2.24, "highest_plasma_frequency_eV": 3.21, "resistivity_times_mean_free_path_along_best_axis_1e-16_ohm_m2": 18.6, "resistivity_times_mean_free_path_along_worst_axis_1e-16_ohm_m2": 34.5}, "structure": {"cell": {"a": 11.031, "b": 4.255, "c": 11.412, "beta": 119.48}, "sites": [["La", "4i", 0.0455, 0, 0.3569], ["La", "4i", 0.1898, 0, 0.1059], ["Pd", "4i", 0.3603, 0, 0.4166], ["Pd", "4i", 0.4714, 0, 0.1144], ["Cu", "4i", 0.2751, 0, 0.6809]], "relaxed_in": "r²SCAN", "starting_structure": "a calculated one from the Alexandria database"}, "ground_state": {"method": "r²SCAN", "program": "dft", "energy_above_hull_meV_per_atom": 38, "magnetic_order": "none"}, "notes_on_the_results": {"notes": ["The plasma frequency is 3.21 eV at 3° from [101], 3.18 along b and 2.24 along [10−1], with a root mean square of 2.91. On their own k-mesh, these sums have 0.60 states per eV and atom at the Fermi level.", "The resistivity times λ is 18.6 × 10⁻¹⁶ Ω m² at 4° from [101], 19.0 along b and 34.5 at 2° from [10−1], with a harmonic mean of 22.1."]}, "run_times": {"this_property": ["r²SCAN single point with band energies, 9 runs (10 atoms, 240 k-points): from 17 s (bands at 112 k-points) to 72 s (bands at 672 k-points) on 16 vCPUs (AMD EPYC), summing to 6.4 min.", "BoltzTraP2, band interpolation and Boltzmann transport, 4 runs (10 atoms, 7 bands): from 2 s (112 irreducible k-points) to 20 s (2,017 irreducible k-points) on 4 vCPUs (AMD EPYC), summing to 29 s.", "Together these used 1.7 vCPU-hours."]}}